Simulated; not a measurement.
{"formula": "MgZr2Ge2", "space_group": "P4/mbm", "property": "plasma frequency and Fermi velocity", "method": {"name": "r²SCAN", "program": "The DFT code and BoltzTraP2 26.3.1", "known_error": "In our tests on 28 metals, its plasma frequencies missed the measured ones by 13% in the median and were mostly too high, most of all in the magnets Fe and FeSn, at 1.7 and 2.6 times the measured."}, "notes": ["BoltzTraP2 interpolated the bands from 700 irreducible k-points. The sums over the Fermi surface are at 300 K, without spin–orbit coupling. The plasma frequency is Drude's, unscreened. All electrons are taken to have one mean free path λ, which isn't calculated. Correlations that make electrons heavier are left out."], "values": {"plasma_frequency_eV": 1.68, "rms_fermi_velocity_1e5_m_per_s": 2.35, "resistivity_times_mean_free_path_1e-16_ohm_m2": 45.1, "lowest_plasma_frequency_eV": 1.56, "highest_plasma_frequency_eV": 1.9, "resistivity_times_mean_free_path_along_best_axis_1e-16_ohm_m2": 34.9, "resistivity_times_mean_free_path_along_worst_axis_1e-16_ohm_m2": 52.7}, "structure": {"cell": {"a": 7.108, "c": 3.791}, "sites": [["Mg", "2a", 0, 0, 0], ["Zr", "4h", 0.1632, 0.6632, 0.5], ["Ge", "4g", 0.3629, 0.8629, 0]], "relaxed_in": "r²SCAN", "starting_structure": "a calculated one from the Alexandria database"}, "ground_state": {"method": "r²SCAN", "program": "dft", "energy_above_hull_meV_per_atom": 76, "magnetic_order": "none"}, "notes_on_the_results": {"notes": ["The plasma frequency is 1.56 eV in the ab plane and 1.90 along c, with a root mean square of 1.68. On their own k-mesh, these sums have 0.37 states per eV and atom at the Fermi level.", "The resistivity times λ is 52.7 × 10⁻¹⁶ Ω m² in the ab plane and 34.9 along c, with a harmonic mean of 45.1."]}, "run_times": {"this_property": ["r²SCAN single point with band energies (10 atoms, 224 k-points, bands at 54 k-points): 18 s on 4 vCPUs (AMD EPYC).", "r²SCAN single point with band energies, 6 runs (10 atoms, 224 k-points): from 8 s (bands at 120 k-points) to 16 s (bands at 320 k-points) on 16 vCPUs (AMD EPYC), summing to 73 s.", "BoltzTraP2, band interpolation and Boltzmann transport, 4 runs (10 atoms, 6 bands): from 2 s (54 irreducible k-points) to 5 s (700 irreducible k-points) on 4 vCPUs (Intel Xeon), summing to 12 s.", "Together these used 21 vCPU-minutes."]}}